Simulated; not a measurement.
{"formula": "La5AlSe4", "space_group": "I4/m", "property": "electric field gradients and quadrupole couplings", "method": {"name": "r²SCAN+rVV10", "program": "dft", "known_error": "In our tests on 74 crystals, 83 quadrupole couplings of various elements lay typically 10% from the measured ones, and within 25% four times in five, though small ones can be far off."}, "notes": ["The gradients are for atoms at rest. Vzz is the tensor's principal value of largest size. A coupling is the size of eQVzz/h, for the isotope's tabulated quadrupole moment Q (Stone, IAEA, INDC(NDS)-0833, 2021). A site's number counts its element's sites in the structure's order."], "caution": "Some of these results are doubtful; see the notes after them.", "structure": {"cell": {"a": 9.748, "c": 6.132}, "sites": [["La", "2a", 0, 0, 0], ["La", "8h", 0.1985, 0.3995, 0], ["Al", "2b", 0, 0, 0.5], ["Se", "8h", 0.1009, 0.6986, 0]], "relaxed_in": "r²SCAN+rVV10", "starting_structure": "a guess, made by putting other elements into a known structure and scaling its cell"}, "values": {"sites": {"La1": {"Vzz_1e21_V_per_m2": -5.9, "asymmetry": 0.0, "isotope": "139La", "quadrupole_coupling_size_MHz": 29.4, "highest_NQR_line_MHz": 6.29}, "La2": {"Vzz_1e21_V_per_m2": -5.01, "asymmetry": 0.04, "isotope": "139La", "quadrupole_coupling_size_MHz": 25.0, "highest_NQR_line_MHz": 5.35}, "Al": {"Vzz_1e21_V_per_m2": 0.97, "asymmetry": 0.0, "Vzz_axis": "along c (towards a neighbouring La)", "isotope": "27Al", "quadrupole_coupling_size_MHz": 3.45, "highest_NQR_line_MHz": 1.04}, "Se": {"Vzz_1e21_V_per_m2": 1.64, "asymmetry": 0.53}}}, "ground_state": {"method": "r²SCAN+rVV10", "program": "dft", "energy_above_hull_meV_per_atom": 34, "magnetic_order": "none"}, "notes_on_the_results": {"notes": ["By Löwdin's projections, Al's p orbital along the axis of Vzz holds 0.77 electrons, and the two across it 0.87 each on average. These counts move charge from anions to cations, so they compare only between sites with like neighbours, and to about 0.03 electron. In our tests an imbalance of under 0.2 electron followed the gradient poorly.", "At La1, La2 and Se, a coarser mesh of k-points may change the gradient by up to a quarter, or by 0.04 × 10²¹ V/m² where it is small."]}, "run_times": {"this_property": ["r²SCAN+rVV10 single point with electric field gradients, 2 runs (10 atoms): 33 s (768 k-points) and 38 s (1,296 k-points) on 16 vCPUs (Intel Xeon).", "r²SCAN+rVV10 single point (10 atoms, 320 k-points): 30 s on 16 vCPUs (Intel Xeon).", "Together these used 27 vCPU-minutes."]}}